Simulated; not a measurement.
{"formula": "C10H11ClCuN4O", "space_group": "P-1", "property": "orbital make-up of the electronic states", "method": {"name": "r²SCAN+rVV10, with Löwdin's projections of the states", "program": "our DFT code", "known_error": "In our tests on 61 crystals, our DFT code and VASP agreed within 0.05 eV on a centre and 1 point on a share nine times in ten, but another choice of orbitals often changes a share by 10 to 60% of itself, and typically moves a centre by 0.1 eV, or by 0.3 for an early metal's d and 0.7 for a metal's p."}, "notes": ["Our DFT code projects the states on free atoms' orbitals, made orthogonal by Löwdin's method, and our own script averages over energy, so counts and shares are approximate.", "A shell's centre is the mean energy of the middle 80% of its filled states, over all its element's atoms, and its marks are the means around their 10% and 90% points. Its count includes its share of the bonds, so a formally empty shell has one too.", "Energies are from the valence-band top, and states are counted down to −12 eV. A shell may have gaps between its marks, so its centre is a mean and needn't be a level. Weight in a distant band can pull a mark far out, and the centre too.", "The shares of the highest filled and the lowest empty state are means over any states that are degenerate with them. Those within 0.3 eV can differ, since a flatter band nearby can outweigh that state.", "The rest of the states lies in shells that aren't named, such as most elements' outer s, or in no orbital, as between the atoms. Most metals' empty p shells aren't projected on, so their neighbours' counts and shares take in part of that weight.", "The remaining notes are on the crystal's structure and ground state.", "r²SCAN binds monovalent Cu in halides too weakly against divalent Cu and the metal, by 0.3 to 0.5 eV for each Cu atom in our tests against measurement. So it makes the real CuCl, CuBr and CuI unstable, and halides with less Cu too stable.", "Without a U, the gap in r²SCAN+rVV10 of a compound with moments on an open d shell can be several times too narrow.", "r²SCAN+rVV10 can choose the wrong magnetic order, or give one to a crystal that really has none."], "caution": "Some of these results are doubtful; see the notes after them.", "values": {"filled_shells": {"Cu 3d": {"electrons_per_atom": 9.3, "centre_eV": -2.27, "lower_mark_eV": -4.3, "upper_mark_eV": -0.5}, "C 2p": {"electrons_per_atom": 2.8, "centre_eV": -5.15, "lower_mark_eV": -9.8, "upper_mark_eV": -1.4}, "O 2p": {"electrons_per_atom": 4.5, "centre_eV": -5.3, "lower_mark_eV": -9.3, "upper_mark_eV": -1.2}, "N 2p": {"electrons_per_atom": 3.4, "centre_eV": -4.83, "lower_mark_eV": -9.5, "upper_mark_eV": -0.8}, "H 1s": {"electrons_per_atom": 0.7, "centre_eV": -6.1, "lower_mark_eV": -10.1, "upper_mark_eV": -3.6}, "Cl 3p": {"electrons_per_atom": 5.6, "centre_eV": -2.01, "lower_mark_eV": -3.5, "upper_mark_eV": -1.0}}, "shares_within_0.3_eV_of_the_valence_band_top_percent": {"Cu 3d": 31, "N 2p": 30, "C 2p": 17, "Cl 3p": 8, "O 2p": 6, "H 1s": 1, "the rest": 8}, "shares_within_0.3_eV_of_the_conduction_band_bottom_percent": {"Cu 3d": 55, "N 2p": 18, "Cl 3p": 11, "C 2p": 4, "O 2p": 1, "the rest": 12}, "shares_of_the_highest_filled_state_percent": {"Cu 3d": 42, "N 2p": 27, "C 2p": 16, "Cl 3p": 3, "O 2p": 3, "H 1s": 2, "the rest": 8}, "shares_of_the_lowest_empty_state_percent": {"Cu 3d": 55, "N 2p": 17, "Cl 3p": 10, "C 2p": 4, "O 2p": 1, "H 1s": 1, "the rest": 12}}, "structure": {"cell": {"a": 8.15, "b": 8.847, "c": 9.267, "alpha": 65.45, "beta": 78.68, "gamma": 66.03}, "sites": [["Cu", "2i", 0.1957, 0.044, 0.3488], ["C", "2i", 0.0154, 0.2192, 0.8435], ["C", "2i", 0.014, 0.869, 0.2367], ["C", "2i", 0.1206, 0.7163, 0.0573], ["C", "2i", 0.1274, 0.6193, 0.7355], ["C", "2i", 0.2803, 0.7442, 0.04], ["C", "2i", 0.2964, 0.8384, 0.1211], ["C", "2i", 0.3127, 0.5638, 0.7114], ["C", "2i", 0.3163, 0.3788, 0.4446], ["C", "2i", 0.3405, 0.7153, 0.5968], ["C", "2i", 0.4984, 0.7484, 0.5098], ["O", "2i", 0.4039, 0.0527, 0.6982], ["N", "2i", 0.0505, 0.7926, 0.6422], ["N", "2i", 0.1666, 0.8984, 0.219], ["N", "2i", 0.1804, 0.8519, 0.5583], ["N", "2i", 0.4569, 0.9001, 0.3918], ["H", "2i", 0.0452, 0.5476, 0.8154], ["H", "2i", 0.0883, 0.08, 0.6833], ["H", "2i", 0.1027, 0.646, -0.0064], ["H", "2i", 0.1436, 0.2341, 0.8298], ["H", "2i", 0.2207, 0.3573, 0.5439], ["H", "2i", 0.2772, 0.3615, 0.3474], ["H", "2i", 0.3108, 0.5158, 0.4013], ["H", "2i", 0.3906, 0.6945, 0.9647], ["H", "2i", 0.4108, 0.4333, 0.7681], ["H", "2i", 0.4166, 0.8686, 0.1071], ["H", "2i", 0.4703, 0.9382, 0.7808], ["Cl", "2i", 0.2827, 0.2473, 0.1229]], "relaxed_in": "r²SCAN+rVV10", "starting_structure": "a measured one from the Crystallography Open Database"}, "ground_state": {"method": "r²SCAN+rVV10", "program": "our DFT code", "energy_above_hull_meV_per_atom": 287, "magnetic_order": "antiferromagnetic"}, "notes_on_the_results": {"notes": ["What a shell has below the lowest energy that is counted, as in the 2s bands of N, O and F, is left out, so its count can be short. That limit may run through a band here, so the marks and centres of H 1s may depend on it.", "The remaining notes are on the crystal's structure and ground state.", "Its volume ends 5% smaller than in the measured structure from which it began. The calculation leaves out thermal and zero-point expansion."]}, "run_times": {"this_property": ["Our DFT code, r²SCAN+rVV10 single point with density of states (56 atoms, 48 k-points, 448-point k-mesh for the density of states, spin-polarised): 9.5 min on 16 vCPUs (AMD EPYC)."]}}